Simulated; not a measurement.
{"formula": "Cu(C10H7O2N2)2·4H2O", "space_group": "P-1", "property": "a calculation that gave no result", "of": {"calculation": "magnetocrystalline anisotropy", "settings": {"functional": "r2SCAN", "self-consistent": false}}, "method": {"name": "magnetocrystalline anisotropy, for the crystal as relaxed in r²SCAN+rVV10", "program": "dft"}, "notes": ["The remaining notes are on the crystal's structure and ground state.", "r²SCAN binds monovalent Cu in oxides too weakly against divalent Cu and the metal, by about 0.1 eV for each Cu atom in our test against measurement. So it makes Cu₂O unstable against CuO and Cu, though the real one is stable.", "Without a U, the gap in r²SCAN+rVV10 of a compound with moments on an open d shell can be several times too narrow.", "r²SCAN+rVV10 can choose the wrong magnetic order, or give one to a crystal that really has none."], "caution": "The crystal's structure or ground state is in some doubt; see the notes after the results.", "structure": {"cell": {"a": 6.289, "b": 6.577, "c": 12.033, "alpha": 96.29, "beta": 96.24, "gamma": 103.34}, "sites": [["N", "2i", 0.2353, 0.1173, 0.1261], ["N", "2i", 0.4288, 0.7487, 0.7879], ["H", "2i", -0.0126, 0.6483, 0.4085], ["H", "2i", 0.049, 0.6267, 0.9176], ["H", "2i", 0.0813, 0.0515, 0.2719], ["H", "2i", 0.1313, 0.7306, 0.6115], ["H", "2i", 0.1881, 0.6944, 0.0445], ["H", "2i", 0.1539, 0.2801, 0.8412], ["H", "2i", 0.2103, 0.2001, 0.4697], ["H", "2i", 0.2659, 0.6718, 0.7771], ["H", "2i", 0.3786, 0.2204, 0.8468], ["H", "2i", 0.3562, 0.2723, 0.6723], ["H", "2i", 0.4992, 0.2255, 0.0327], ["Cu", "1a", 0, 0, 0], ["C", "2i", 0.1631, 0.6818, 0.4361], ["C", "2i", 0.2113, 0.6195, 0.2329], ["C", "2i", 0.2319, 0.1169, 0.2396], ["C", "2i", 0.2446, 0.7269, 0.5498], ["C", "2i", 0.3046, 0.6772, 0.3548], ["C", "2i", 0.3864, 0.2317, 0.4962], ["C", "2i", 0.4422, 0.2007, 0.2955], ["C", "2i", 0.4418, 0.2004, 0.1121], ["C", "2i", 0.4713, 0.7657, 0.5857], ["C", "2i", 0.4683, 0.2737, 0.6098], ["O", "2i", 0.0052, 0.5351, 0.2084], ["O", "2i", 0.1158, 0.7447, 0.9787], ["O", "2i", 0.2244, 0.1672, 0.8571], ["O", "2i", 0.3368, 0.6567, 0.1589]], "relaxed_in": "r²SCAN+rVV10", "starting_structure": "a measured one from the Crystallography Open Database"}, "ground_state": {"method": "r²SCAN+rVV10", "program": "dft", "energy_above_hull_meV_per_atom": 159, "magnetic_order": "ferromagnetic", "kind_of_order_is_decided_in_this_method": false}, "notes_on_the_results": {"notes": ["The anisotropy is not settled, since second variation couldn't be solved, and self-consistent runs alone aren't made for an order of so low a symmetry. The finest k-mesh has 24 points, with a smearing of 0.05 eV.", "The remaining notes are on the crystal's structure and ground state.", "Its volume ends 6% smaller than in the measured structure from which it began. The calculation leaves out thermal and zero-point expansion.", "The magnetic order is undecided, since the lowest states are too close to rank with confidence."]}, "run_times": {"this_calculation": ["r²SCAN single point with force-theorem magnetic anisotropy, stopped by an error (55 atoms, 24 k-points, spin-polarised): 92 s on 16 vCPUs (AMD EPYC).", "r²SCAN single point (55 atoms, 24 k-points, spin-polarised): 34 s on 16 vCPUs (AMD EPYC).", "pymatgen, Ewald sums of magnetic dipoles: 1 s on 4 vCPUs (Intel Xeon).", "Together these used 34 vCPU-minutes."]}}